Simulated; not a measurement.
{"material": "amorphous Si₄O₅N₂", "defect": "interstitial C", "method": "These results are calculated by density functional theory, in the hybrid HSE06 unless a key names another functional. The film is modelled by 6 periodic cells, with no surface, which were chosen from 32 for a low energy, a wide gap and few dangling bonds. First learned NEP potentials quenched them from the melt at about 4 K/ps and a chosen density, with springs against gas molecules, and the learned PET-MAD-S 1.6 annealed those. r²SCAN then aged each by keeping whichever of over 100 local disturbances lowered it, and r²SCAN+rVV10 relaxed it to zero stress. Plain r²SCAN then relaxed its atoms once more. Each site is a random hollow of a cell. The film only relaxes about the defect, and isn't melted or annealed with it, so an impurity that was there during growth may be bonded otherwise. The search can move the defect by a bond or more, and to another place at each charge. Our plane-wave PAW DFT code relaxed each charge at fixed volume and spin, first in r²SCAN (500 eV) from distorted starts and from the neighbouring charges' structures, and then in HSE06 (450 eV) from the best of those, at the k-point (¼, ¼, ¼), with Γ too for the band edges. Spin–orbit coupling and zero-point motion are left out. Charged cells have Kumagai and Oba's correction, and vertical levels that of Gake et al., both in our own code, with the film's dielectric constants from perturbation theory in r²SCAN, at Γ in one to three of its cells.", "known_error": "In our tests, mostly on vacancies, H and main-group guests in oxides and nitrides, a site's thermodynamic level in HSE06 moved by 0.05 eV in VASP at the same structures (root mean square), by 0.2 in a cell four times as large, and by 0.2 with 60% more starts, which moved a mean of six sites by 0.1. Most hardly moved, and a few by 1 eV or more. Those starts moved HSE06's vertical levels by 0.4 eV, and formation energies in both HSE06 and r²SCAN by 0.2, apart from two sites in Si₃N₄. Where we compared them, HSE06's gaps of such cells lay from about 1.5 eV under measured ones (SiO₂ and AlN) to about 1 over (Nb₂O₅), so whether a level near an edge is in a real film's gap isn't settled.", "check_against_measurements": "We found no measured level of an identified defect in an amorphous nitride. In HSE06, eleven vertical levels in amorphous oxides were 0.9 eV from measured absorption, photoemission and detrapping energies (root mean square), which misses our bar of 0.6, though an absorption also has the attraction that these leave out. The error in a change was 1.2 eV, against 2.1 for predicting none. HSE06's thermodynamic levels in two silicate glasses failed against redox potentials in melts: under 80% of pairs were in order, and changes were worse than predicting none. A melt compensates each charge and these cells don't, and the errors follow the defect's charge, by about 1 eV for each unit.", "warnings": ["Some of these results are doubtful; see the notes after them."], "definitions": "A level is the Fermi level at which two relaxed charges are equal in energy, whatever barrier lies between them. A vertical level keeps the atoms of its first charge, and has no attraction between electron and hole. Each method's edges are its own highest filled and lowest empty levels of the same cell with nothing added. They can be tail states, and they and the film's own traps can lie on the miscoordinated atoms that a fast quench leaves. U is the level at which a charge gains an electron less that at which it loses one. It is given only at sites where every carrier is on or beside the defect, and the spin on the C changes in both steps with no bond between anions made or broken, so its mean needn't be the difference of the mean levels. A carrier counts as spread if under about half of it lies in a sphere of 15 atoms' volume. So small a cell can't hold a shallow, hydrogen-like state. A state with no unpaired electron is spin-restricted. Each method has its own state of each charge, which is the lowest that it found, except that one with a spread carrier has to be 0.7 eV lower to count, and one with a carrier trapped elsewhere 0.5 eV. Charges that weren't tried can be lower, as the film itself can trap further carriers. A bond is any contact within 0.45 Å of the covalent radii's sum that no third atom bridges at over 80°. Formation energies have the Fermi level at the method's own valence edge, and exchange atoms with graphite. They leave out what the glass itself gained, where undoing the defect shows a gain. If the C held all the change, its formal valence would be the charge. An atom's spin or share is that in its Voronoi cell.", "charges_tried": ["+2", "+1", "0", "−1", "−2"], "charges_left_out_as_too_large_for_the_cell": ["+4", "+3", "−3", "−4"], "site": "6 of 6", "place_angstrom": [10.16, 9.97, 5.03], "the_host_cells_atoms_by_number_of_bonds_in_r2scan": {"N": {"2": 1, "3": 19}, "O": {"2": 50}, "Si": {"3": 1, "4": 39}}, "structure_before_relaxing_made_from_the_r2scan_host": {"lattice_angstrom": [[11.639, 0.125, -0.219], [0.125, 11.409, -0.137], [-0.219, -0.137, 11.221]], "positions_angstrom": {"N1": [8.12, 10.41, 4.03], "N2": [9.36, 0.56, 6.52], "N3": [5.11, 6.68, 9.82], "N4": [4.92, 9.62, 1.82], "N5": [10.39, 4.58, 4.05], "N6": [7.69, 3.04, 0.42], "N7": [8.94, 5.2, 1.93], "N8": [-0.1, 7.8, 9.24], "N9": [3.77, 2.01, 8.81], "N10": [6.03, 2.82, 7.15], "N11": [2.62, 10.43, 1.35], "N12": [6.72, 1.04, 2.52], "N13": [0.15, 7.5, 0.45], "N14": [10.82, 1.34, 8.37], "N15": [5.14, 2.8, 1.83], "N16": [5.77, 8.65, 4.25], "N17": [9.09, 8.79, 10.3], "N18": [6.52, 9.17, 8.76], "N19": [7.24, 10.09, 6.27], "N20": [10.32, 3.21, 6.05], "O21": [1.63, 0.79, 9.92], "O22": [9.0, 10.52, 8.47], "O23": [10.14, 2.74, 1.54], "O24": [1.78, 6.83, 2.58], "O25": [3.99, 0.15, 11.02], "O26": [11.39, 1.98, 3.76], "O27": [6.8, 8.66, 0.02], "O28": [10.94, 6.97, 2.81], "O29": [6.47, 1.94, 9.36], "O30": [1.51, 8.33, 7.02], "O31": [6.81, 4.61, 9.1], "O32": [7.72, 3.83, 5.15], "O33": [6.71, 7.11, 2.31], "O34": [9.65, 4.24, 10.77], "O35": [1.25, 3.5, 5.06], "O36": [3.26, 4.7, 9.05], "O37": [4.26, 7.05, 2.67], "O38": [3.21, 3.71, 6.64], "O39": [8.88, 7.87, 1.41], "O40": [0.13, 2.66, 10.81], "O41": [3.54, 6.96, 7.78], "O42": [3.2, 2.75, 0.05], "O43": [8.24, 10.43, 1.23], "O44": [1.72, 5.82, 6.23], "O45": [9.09, 5.71, 6.29], "O46": [4.17, 9.08, 10.32], "O47": [1.31, 2.94, 8.44], "O48": [11.62, 4.85, 1.42], "O49": [5.34, 0.11, 7.84], "O50": [7.44, 6.06, 0.03], "O51": [4.67, 9.39, 6.62], "O52": [8.29, 7.85, 5.11], "O53": [3.16, 5.06, 4.18], "O54": [0.12, 10.09, -0.1], "O55": [5.31, 2.63, 4.48], "O56": [4.01, 0.62, 3.23], "O57": [0.45, 9.22, 2.4], "O58": [0.14, 0.42, 1.9], "O59": [3.25, 4.86, 1.61], "O60": [8.62, 7.87, 7.78], "O61": [3.39, 7.6, 5.29], "O62": [9.38, 0.69, 2.84], "O63": [10.71, 7.83, 6.32], "O64": [7.2, 1.27, 5.3], "O65": [5.22, 4.52, -0.13], "O66": [11.38, 10.12, 7.49], "O67": [0.38, 5.12, 10.25], "O68": [3.37, 9.87, 4.19], "O69": [2.34, 6.84, 10.17], "O70": [8.63, 2.96, 8.0], "Si71": [11.46, 4.39, -0.17], "Si72": [0.51, 1.89, 9.44], "Si73": [4.17, 3.78, 0.84], "Si74": [3.1, 5.95, 2.8], "Si75": [10.68, 1.49, 2.4], "Si76": [2.38, 4.53, 5.5], "Si77": [6.56, 2.73, 5.54], "Si78": [10.83, 8.68, 10.42], "Si79": [4.06, 10.2, 0.36], "Si80": [3.13, 1.33, 10.28], "Si81": [7.97, 6.51, 1.48], "Si82": [9.78, 2.12, 7.2], "Si83": [5.96, 10.03, 7.37], "Si84": [7.32, 9.12, 4.83], "Si85": [7.12, 3.17, 8.47], "Si86": [9.25, 4.4, 5.37], "Si87": [10.52, 5.41, 2.57], "Si88": [3.54, 6.28, 9.24], "Si89": [11.34, 3.29, 4.67], "Si90": [5.46, 8.11, 2.62], "Si91": [0.43, 7.6, 2.13], "Si92": [8.14, 11.36, 5.52], "Si93": [6.05, 5.34, 10.33], "Si94": [9.06, 3.79, 0.85], "Si95": [4.32, 8.9, 5.12], "Si96": [8.29, 9.09, 8.79], "Si97": [2.52, 7.18, 6.57], "Si98": [2.87, 3.36, 8.21], "Si99": [8.32, 9.03, 0.45], "Si100": [0.73, 6.69, 10.3], "Si101": [0.03, 8.41, 7.64], "Si102": [8.13, 11.3, 2.59], "Si103": [9.18, 7.32, 6.36], "Si104": [0.88, 10.41, 1.33], "Si105": [5.59, 8.34, 9.97], "Si106": [10.26, 11.23, 7.73], "Si107": [6.69, 2.3, 1.39], "Si108": [5.2, 1.7, 3.16], "Si109": [5.31, 1.65, 8.22], "Si110": [3.7, 10.49, 2.74], "C111": [10.16, 9.97, 5.03]}}, "gap_in_hse06_ev": 5.7, "gap_in_r2scan_ev": 4.69, "levels": [{"charges": "+2/+1", "above_valence_edge_in_hse06_ev": 2.24, "below_conduction_edge_in_hse06_ev": 3.46, "above_valence_edge_in_r2scan_ev": 1.51}, {"charges": "+1/0", "above_valence_edge_in_hse06_ev": 2.18, "below_conduction_edge_in_hse06_ev": 3.52, "above_valence_edge_in_r2scan_ev": 1.48}, {"charges": "0/−1", "above_valence_edge_in_hse06_ev": 4.56, "below_conduction_edge_in_hse06_ev": 1.14, "above_valence_edge_in_r2scan_ev": 3.76}, {"charges": "−1/−2", "above_valence_edge_in_hse06_ev": 5.59, "below_conduction_edge_in_hse06_ev": 0.11, "above_valence_edge_in_r2scan_ev": 4.83}, {"charges": "+2/0", "above_valence_edge_in_hse06_ev": 2.21, "below_conduction_edge_in_hse06_ev": 3.49, "above_valence_edge_in_r2scan_ev": 1.49}], "vertical_levels": [{"from_charge": "+2", "to_charge": "+1", "above_valence_edge_in_hse06_ev": 3.55, "below_conduction_edge_in_hse06_ev": 2.15}, {"from_charge": "+1", "to_charge": "+2", "above_valence_edge_in_hse06_ev": 0.85, "below_conduction_edge_in_hse06_ev": 4.85}, {"from_charge": "0", "to_charge": "+1", "above_valence_edge_in_hse06_ev": 0.26, "below_conduction_edge_in_hse06_ev": 5.44}, {"from_charge": "0", "to_charge": "−1", "above_valence_edge_in_hse06_ev": 5.86, "below_conduction_edge_in_hse06_ev": -0.16, "notes_on_hse06": ["Here it lies within the conduction band."]}, {"from_charge": "−1", "to_charge": "0", "above_valence_edge_in_hse06_ev": 2.8, "below_conduction_edge_in_hse06_ev": 2.9}, {"from_charge": "−1", "to_charge": "−2", "above_valence_edge_in_hse06_ev": 6.87, "below_conduction_edge_in_hse06_ev": -1.18, "notes_on_hse06": ["Here it lies within the conduction band."]}, {"from_charge": "−2", "to_charge": "−1", "above_valence_edge_in_hse06_ev": 4.13, "below_conduction_edge_in_hse06_ev": 1.57}], "u_by_charge_in_hse06_ev": {"+1": -0.06, "0": 2.38, "−1": 1.03}, "states_in_hse06": [{"charge": "+2", "unpaired_electrons": 0, "carriers": "on or beside the defect", "lowest_of_the_charges_tried_at_fermi_levels": "below 2.21 eV", "formation_energy_in_r2scan_ev": 0.94, "correction_included_in_hse06_ev": 1.44, "bonds_of_the_added_C": "O at 1.28, N at 1.34, Si at 1.94 Å", "unpaired_electrons_tried_in_either_method": [0, 2], "starts": {"HSE06": 1, "r²SCAN": 36}, "largest_force_ev_per_angstrom": 0.016, "relaxed_positions_of_atoms_that_moved_over_0.15_angstrom": {"N1": [7.63, 10.22, 3.43], "N2": [9.35, 0.69, 6.73], "N4": [5.14, 10.3, 1.73], "N7": [9.13, 5.08, 1.8], "N9": [3.77, 2.01, 8.65], "N12": [6.46, 1.12, 2.45], "N14": [10.81, 1.4, 8.52], "N15": [5.06, 3.05, 1.87], "N16": [5.79, 8.33, 4.39], "N19": [7.28, 10.2, 6.09], "N20": [10.3, 3.3, 6.19], "O23": [9.9, 2.39, 1.77], "O25": [4.08, 0.22, 10.83], "O26": [11.06, 1.74, 4.05], "O27": [6.69, 8.48, -0.05], "O28": [11.03, 6.85, 2.78], "O33": [7.04, 6.35, 2.9], "O34": [9.78, 3.86, 10.83], "O35": [1.18, 3.32, 5.03], "O37": [4.42, 6.58, 2.73], "O39": [8.58, 7.87, 1.56], "O40": [0.37, 2.6, 10.9], "O41": [3.53, 6.84, 7.6], "O43": [7.85, 10.47, 0.87], "O44": [1.64, 5.81, 6.04], "O45": [9.12, 5.85, 6.2], "O48": [11.72, 4.64, 1.49], "O49": [5.49, 0.19, 7.73], "O50": [7.19, 6.03, 0.27], "O52": [8.44, 8.03, 5.01], "O53": [3.02, 4.86, 4.06], "O55": [5.35, 2.78, 4.51], "O56": [3.78, 0.94, 3.29], "O58": [0.06, 0.26, 2.15], "O59": [3.03, 4.82, 1.41], "O61": [3.26, 7.7, 5.19], "O62": [9.26, 0.13, 3.02], "O63": [10.73, 7.98, 6.33], "O65": [5.1, 4.55, -0.24], "O68": [3.63, 10.0, 4.08], "O69": [2.27, 6.82, 10.0], "O70": [8.66, 3.09, 8.17], "Si71": [11.57, 4.26, -0.12], "Si73": [4.07, 3.81, 0.72], "Si74": [3.0, 5.74, 2.71], "Si75": [10.53, 1.22, 2.64], "Si76": [2.26, 4.43, 5.43], "Si79": [4.11, 10.39, 0.29], "Si80": [3.17, 1.34, 10.11], "Si81": [8.05, 6.31, 1.57], "Si82": [9.8, 2.24, 7.39], "Si87": [10.63, 5.28, 2.57], "Si89": [11.25, 3.18, 4.77], "Si90": [5.74, 7.07, 3.34], "Si92": [8.27, 11.56, 5.61], "Si94": [9.11, 3.57, 0.89], "Si99": [8.16, 8.93, 0.4], "Si102": [6.75, 10.87, 1.98], "Si106": [10.29, 11.29, 7.86], "Si107": [6.56, 2.43, 1.38], "Si108": [5.03, 1.94, 3.17], "Si110": [3.75, 10.79, 2.68], "C111": [8.66, 11.0, 3.79]}}, {"charge": "+1", "unpaired_electrons": 1, "carriers": "on or beside the defect", "formation_energy_in_r2scan_ev": 2.44, "correction_included_in_hse06_ev": 0.38, "bonds_of_the_added_C": "O at 1.35, N at 1.44, Si at 1.84 Å", "atoms_with_most_spin": [{"atom": "C111", "spin": 0.64}, {"atom": "O62", "spin": 0.11, "from_the_added_atom_angstrom": 1.3, "bonds": "C at 1.35, Si at 1.64 Å"}], "other_minima": [{"uncorrected_energy_over_this_in_hse06_ev": -0.42, "unpaired_electrons": 1, "carriers": "some trapped elsewhere in the film"}], "unpaired_electrons_tried_in_either_method": [1], "starts": {"HSE06": 2, "r²SCAN": 29}, "largest_force_ev_per_angstrom": 0.028, "relaxed_positions_of_atoms_that_moved_over_0.15_angstrom": {"N1": [7.63, 10.13, 3.41], "N2": [9.33, 0.7, 6.69], "N4": [5.16, 10.32, 1.74], "N7": [9.14, 5.07, 1.79], "N9": [3.78, 2.01, 8.65], "N10": [6.07, 2.98, 7.17], "N12": [6.49, 1.13, 2.5], "N15": [5.07, 3.02, 1.86], "N16": [5.8, 8.3, 4.42], "N19": [7.29, 10.19, 6.07], "O21": [1.69, 0.72, 9.79], "O23": [9.9, 2.35, 1.78], "O24": [1.92, 6.88, 2.52], "O25": [4.08, 0.22, 10.81], "O26": [11.08, 1.74, 4.04], "O27": [6.72, 8.47, -0.06], "O28": [11.06, 6.84, 2.78], "O31": [6.86, 4.74, 9.19], "O33": [7.07, 6.35, 2.91], "O34": [9.78, 3.83, 10.84], "O35": [1.17, 3.33, 5.02], "O37": [4.44, 6.56, 2.73], "O39": [8.61, 7.85, 1.53], "O40": [0.38, 2.6, 10.87], "O41": [3.52, 6.85, 7.61], "O43": [7.83, 10.49, 0.87], "O44": [1.64, 5.81, 6.05], "O48": [11.73, 4.63, 1.48], "O49": [5.5, 0.2, 7.72], "O50": [7.16, 6.01, 0.31], "O52": [8.42, 7.96, 5.04], "O53": [3.02, 4.88, 4.06], "O55": [5.34, 2.84, 4.51], "O56": [3.81, 0.93, 3.32], "O58": [0.14, 0.31, 2.13], "O59": [3.04, 4.8, 1.42], "O61": [3.26, 7.71, 5.2], "O62": [9.44, -0.04, 3.01], "O65": [5.09, 4.54, -0.26], "O68": [3.65, 9.98, 4.09], "O69": [2.27, 6.81, 10.01], "O70": [8.65, 3.09, 8.14], "Si71": [11.56, 4.25, -0.13], "Si74": [3.01, 5.75, 2.71], "Si75": [10.53, 1.14, 2.65], "Si76": [2.25, 4.44, 5.42], "Si79": [4.14, 10.4, 0.31], "Si80": [3.16, 1.33, 10.1], "Si81": [8.06, 6.31, 1.57], "Si82": [9.78, 2.23, 7.36], "Si83": [6.06, 10.11, 7.27], "Si87": [10.64, 5.28, 2.56], "Si89": [11.25, 3.17, 4.75], "Si90": [5.76, 7.06, 3.35], "Si92": [8.27, 11.56, 5.51], "Si94": [9.12, 3.53, 0.92], "Si99": [8.17, 8.96, 0.42], "Si102": [6.79, 10.85, 2.07], "Si108": [5.06, 1.94, 3.19], "Si110": [3.78, 10.79, 2.69], "C111": [8.75, 10.92, 3.84]}}, {"charge": "0", "unpaired_electrons": 0, "carriers": "on or beside the defect", "lowest_of_the_charges_tried_at_fermi_levels": "above 2.21 eV and below 4.56 eV", "formation_energy_in_r2scan_ev": 3.92, "bonds_of_the_added_C": "N at 1.28, Si at 1.82, Si at 1.88 Å", "other_minima": [{"uncorrected_energy_over_this_in_hse06_ev": 0.36, "unpaired_electrons": 2, "carriers": "some trapped elsewhere in the film"}], "unpaired_electrons_tried_in_either_method": [0, 2], "starts": {"HSE06": 2, "r²SCAN": 45}, "largest_force_ev_per_angstrom": 0.025, "relaxed_positions_of_atoms_that_moved_over_0.15_angstrom": {"N1": [8.0, 9.4, 3.65], "N6": [7.75, 3.16, 0.32], "N12": [6.89, 1.29, 2.47], "N16": [5.64, 8.46, 4.35], "N17": [9.1, 8.92, 10.41], "O22": [9.11, 10.29, 8.34], "O23": [10.22, 2.86, 1.5], "O26": [11.08, 1.87, 3.75], "O27": [6.78, 8.51, -0.04], "O30": [1.33, 8.13, 7.01], "O35": [1.24, 3.34, 4.88], "O41": [3.46, 6.83, 7.65], "O43": [7.86, 10.47, 1.07], "O44": [1.62, 5.69, 6.1], "O45": [9.3, 5.56, 6.54], "O52": [7.93, 7.41, 5.56], "O56": [4.22, 0.63, 3.19], "O58": [0.45, 0.59, 1.92], "O60": [8.53, 7.59, 8.13], "O61": [3.17, 7.66, 5.25], "O62": [9.58, 0.51, 2.0], "O63": [10.42, 7.98, 6.48], "O66": [11.51, 10.2, 7.43], "Si75": [10.78, 1.53, 2.2], "Si76": [2.33, 4.4, 5.4], "Si84": [7.19, 8.73, 5.0], "Si97": [2.37, 7.06, 6.5], "Si102": [8.23, 11.49, 2.26], "Si103": [9.06, 7.14, 6.68], "Si107": [6.73, 2.51, 1.31], "Si108": [5.32, 1.79, 3.12], "C111": [8.34, 10.61, 3.85]}}, {"charge": "−1", "unpaired_electrons": 1, "carriers": "on or beside the defect", "lowest_of_the_charges_tried_at_fermi_levels": "above 4.56 eV and below 5.59 eV", "formation_energy_in_r2scan_ev": 7.68, "correction_included_in_hse06_ev": 0.29, "bonds_of_the_added_C": "N at 1.40, Si at 1.78, Si at 1.79 Å", "atoms_with_most_spin": [{"atom": "C111", "spin": 0.49}, {"atom": "N1", "spin": 0.31, "from_the_added_atom_angstrom": 1.4, "bonds": "C at 1.40, Si at 1.65 Å"}], "other_minima": [{"uncorrected_energy_over_this_in_hse06_ev": 0.44, "unpaired_electrons": 1}], "unpaired_electrons_tried_in_either_method": [1, 3], "starts": {"HSE06": 2, "r²SCAN": 32}, "largest_force_ev_per_angstrom": 0.022, "relaxed_positions_of_atoms_that_moved_over_0.15_angstrom": {"N1": [9.26, 10.58, 4.43], "N2": [9.29, 0.72, 6.84], "N14": [10.86, 1.41, 8.55], "O26": [11.15, 1.88, 3.83], "O27": [6.75, 8.53, -0.06], "O40": [0.26, 2.74, 10.92], "O43": [7.99, 10.53, 0.79], "O52": [8.17, 7.73, 5.18], "O62": [9.35, 0.6, 2.28], "O63": [10.62, 7.96, 6.37], "O64": [7.36, 1.2, 5.21], "O70": [8.71, 3.14, 8.14], "Si77": [6.69, 2.62, 5.52], "Si82": [9.83, 2.23, 7.38], "Si92": [8.4, 11.36, 5.6], "Si102": [8.08, 11.23, 2.26], "Si106": [10.3, 11.3, 7.87], "C111": [8.23, 10.09, 3.62]}}, {"charge": "−2", "unpaired_electrons": 0, "carriers": "on or beside the defect", "lowest_of_the_charges_tried_at_fermi_levels": "above 5.59 eV", "formation_energy_in_r2scan_ev": 12.51, "correction_included_in_hse06_ev": 1.22, "bonds_of_the_added_C": "N at 1.46, Si at 1.74, Si at 1.82 Å", "unpaired_electrons_tried_in_either_method": [0, 2], "starts": {"HSE06": 2, "r²SCAN": 26}, "largest_force_ev_per_angstrom": 0.015, "relaxed_positions_of_atoms_that_moved_over_0.15_angstrom": {"N1": [8.12, 9.95, 2.5], "N10": [6.09, 2.68, 7.11], "N12": [6.62, 1.17, 2.32], "N15": [5.06, 2.98, 1.87], "N16": [5.73, 8.52, 4.32], "N17": [9.12, 8.86, 10.53], "O22": [9.11, 10.34, 8.46], "O27": [6.82, 8.67, 0.18], "O30": [1.38, 8.17, 7.04], "O43": [8.09, 10.98, 0.37], "O45": [9.2, 5.55, 6.54], "O52": [7.92, 7.46, 5.56], "O60": [8.59, 7.66, 8.15], "O62": [9.21, 0.83, 2.66], "O63": [10.49, 7.85, 6.49], "O64": [7.3, 1.14, 5.16], "O68": [3.45, 9.97, 4.31], "Si77": [6.67, 2.56, 5.51], "Si84": [7.32, 8.88, 4.95], "Si92": [8.26, 11.14, 5.3], "Si96": [8.33, 9.03, 9.02], "Si99": [8.3, 9.28, 0.81], "Si102": [8.04, 11.49, 1.91], "Si103": [9.03, 7.16, 6.68], "Si105": [5.65, 8.37, 10.11], "Si107": [6.58, 2.5, 1.31], "C111": [8.29, 9.92, 3.94]}}], "notes_on_the_results": {"warnings": ["HSE06 often shares a hole between two O in silica, as at five of our six sites of Al there, where spin resonance finds it on one."]}}